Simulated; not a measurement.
{"formula": "V3Cu2N", "space_group": "P4_132", "property": "Bader charges", "method": {"name": "r²SCAN, with Bader's analysis of the density", "program": "our DFT code", "known_error": "In our tests on over 100 crystals, our DFT code's and VASP's mean charges of an element differed by 0.01 e in the median, and by about 0.3 e at most, in perchlorates, where our DFT code's match a calculation with all the electrons."}, "notes": ["A Bader charge is not an oxidation state: in a salt it's usually smaller, and in an alloy it also counts how the atoms share the space.", "Our own script averages the atoms' charges, and gives any maximum of the density on a bond between two like atoms of a non-metal or metalloid to those atoms.", "Electrons between the atoms, as in an electride, count as an atom's unless the density has a maximum there."], "values": {"mean_charges_e": {"V": 1.04, "Cu": -0.68, "N": -1.74}, "mean_basin_volumes_Å3": {"V": 9.9, "Cu": 13.6, "N": 9.6}}, "structure": {"cell": {"a": 6.433}, "sites": [["V", "12d", 0.125, 0.2102, 0.4602], ["Cu", "8c", 0.0722, 0.0722, 0.0722], ["N", "4a", 0.375, 0.375, 0.375]], "relaxed_in": "r²SCAN", "starting_structure": "a calculated one from the Alexandria database"}, "ground_state": {"method": "r²SCAN", "program": "our DFT code", "energy_above_hull_meV_per_atom": 39, "magnetic_order": "none"}, "run_times": {"this_property": ["Our DFT code, r²SCAN single point with Bader charges (24 atoms, 500 k-points): 35 s on 16 vCPUs (Intel Xeon)."]}}